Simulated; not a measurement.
{"property": "capture of carriers at a defect's level", "host": "bulk hexagonal BN", "formula": "BN", "space_group": "P6_3/mmc", "defect": "Al on a site of B", "symbol": "Al_B", "level": "(-1/-2)", "series": ["Capture at the levels of Al_B in bulk hexagonal BN", "Capture at the (-1/-2) level of Al_B in bulk hexagonal BN, alone and with a neighbouring defect", "Capture at the (-1/-2) level of defects on a site of B in bulk hexagonal BN", "Capture at the (-1/-2) level of Al on a cation's site, in several hosts"], "method": "Every value is calculated by DFT, and not measured, in our plane-wave PAW DFT code. Each is under its method's name: the screened hybrid HSE06; DD-r²SCAN, which is r²SCAN with a share of 1/ε∞ = 0.262 of unscreened exact exchange; the middle-range hybrid HISS; or plain r²SCAN, whose gap is too narrow. The cell has 168 sites, on the measured lattice (Wyckoff, Crystal Structures, volume 1, 1963), with one mean-value k-point and smooth cutoffs centred on 480 eV (HSE06 and HISS) and 510 eV (DD-r²SCAN and r²SCAN). Each charge's start came from a search of many sites, shapes and spins in r²SCAN and HSE06, on an earlier build. HSE06 relaxed those starts. To find two states that a downhill path joins, one charge's structure is then given the other charge and relaxed. Each method relaxed both states at those spins, and followed each along the line through the minima, with closed shells kept unpolarised. Lower electronic states were searched for at both minima's structures, and not at the other points. The points take a looser SCF tolerance than the default, which moved a test's energy by under 0.2 meV. Where the carrier leaves its orbital on the defect, the difference of the two curves is extended as a straight line. Levels have Kumagai and Oba's correction (Phys. Rev. B 89, 195205), and count from that method's own band edges. The ions beyond the cell are added, as a second vibration that a point charge displaces, to the relaxation energies, Huang–Rhys factors, light, barriers and cross-sections. Cross-sections follow Alkauskas, Yan and Van de Walle (Phys. Rev. B 90, 075202), on each method's anharmonic curves. All take HSE06's electron–phonon coupling with the bands within 26 meV of the edge, uncorrected for the cell's charge, and a point charge's Sommerfeld factor at HSE06's harmonic mean mass. That analysis is by our own code. There is no spin–orbit coupling, dispersion term, vibrational entropy or narrowing of the gap by vibrations.", "lab_check": {"result": "This kind missed most of the marks that were set before it was compared with measurements. Only its levels passed. The figures are HSE06's, mostly for Si, Ge and GaN, and no gate oxide or silicon nitride was checked.", "levels": "Passed in HSE06 and DD-r²SCAN, and missed in the other two. 55 of 57 were found, and missed by 0.13 eV on average (10% of the gap), and by up to 0.67. DD-r²SCAN's missed by 0.13, HISS's by 0.18 and r²SCAN's by 0.28. Differences within a host missed by 0.14 eV, which is 90% of their mean size, though those over 0.2 eV had the right sign in 93% of pairs. The only three in oxides (Ga₂O₃ and ZnO) were all about 0.4 eV too shallow (34 to 71% of their depth). HSE06's gaps of GaN and AlN are 8% too narrow, and the other hybrids' 5 to 16% too wide. Oxides' gaps may be further off.", "relaxation_energies": "Missed. 20 were too large by 0.17 eV on average (53% of the measured mean), as an offset and not a factor, and the other hybrids' were larger still. In GaN about 0.07 eV of that comes from how the measured ones are defined. Changes within a host were good to 28%, and those over 0.1 eV had the right sign in 96% of pairs. Ten phonon energies were 37% too low, largely as they leave out the ions beyond the cell.", "light": "Missed. All 16 energies were too low, by 0.45 eV on average (17%; DD-r²SCAN's missed by 12% and HISS's by 11%) and by up to 1.3 in ZnO, though changes over 0.2 eV within a host all had the right sign. Ten widths in GaN were within 11% on average, but their order was unreliable.", "cross_sections": "Missed badly. 30 of 44 got a value. The 16 that release under three times their relaxation energy were off by a median factor of 10, and by up to 10⁵. The other 14 were off by a median factor of about 6,000, and by up to 10¹⁰ or more, nearly all too low, as were all 7 at attractive centres.", "barriers": "Missed. The cross-sections' own had a value for only 11, which missed by 0.02 eV on average, or as much as their size. Of the 16 classical barriers on the curves, 8 were under 0.1 eV, and the rest were 0.12 to 2.3 eV. So a high barrier or a small cross-section here doesn't show that the real capture is slow."}, "known_error": "A random sample, of 69 levels of 25 defects, was repeated in HSE06 in a cell about twice as large, at one k-point. In gaps over 2 eV the levels moved by 0.3% of the gap on average, the relaxation energies by 1.5% of their mean and the barriers by 5% of theirs. In narrower gaps those were 1.3%, 7% and 27%, the last mostly in a few cases. Cross-sections typically moved under twofold, but at worst by over 10⁵ (in Ge). By the later, fuller set of those repeats, about one in nine distances between the minima, and one in seven Huang–Rhys factors, moved by 10% or more. Searching 26 crossings in all coordinates changed their barriers by about 20% of their mean, and lowered 5 by over 0.1 eV. In a small cell, VASP's HSE06 repeated 172 sums of the two relaxation energies to 0.3% of their mean in the wider gaps, and to 0.5% in the narrower. In one more it ended in another electronic state, and was 55% higher. A barrier that rests on an extended curve is rough. Searching 61 defects again, with three times the random moves, found a lower state at 7 of their 183 stable charges (4%).", "definitions": "Q is the mass-weighted distance along the straight line from the higher charge's minimum (x = 0) to the lower's (x = 1). A charge's relaxation energy is its energy at the other's structure above its own minimum. Its phonon energy is from the cell's curvature along Q about that minimum, and its Huang–Rhys factor counts the phonons in its relaxation. A barrier on the curves is the least classical energy at which the two states meet, with the carrier at its band's edge. Tunnelling or a crossing off the line can make a real activation energy far lower, and a repulsive centre's field adds to it. Marcus's is (released − λ)²/4λ, for the mean relaxation energy λ, where the two are within twofold. A capture is inverted if it releases more than the final charge's relaxation energy. Light's energies are vertical ones, between the level and that band's edge. They're given where they lie in the gap and both charges keep the carrier on the defect, and don't show that it glows. A width is at half height, for a Gaussian. It takes one vibration along the line for all those in the cell, and so is narrower than they would give wherever soft and stiff ones both take part. A cross-section is for direct capture by many phonons alone, into one final structure, and is the coefficient over √(3kT/m), with the density-of-states mass. It leaves out capture through excited or hydrogen-like states, other vibrations, Auger capture and light, so a real one can be far larger. The carrier is taken to be in its band, though many oxides trap holes by themselves. A host's atom between the sites, with an empty site beside it, has sometimes just swung aside by about 1 Å, with its bonds whole. A small v is a vacancy.", "notes_with_values_in_HSE06_unless_they_name_another_method": ["Some of these results are doubtful; see the notes after them."], "band_gap_eV": {"HSE06": 5.54, "DD-r²SCAN": 6.74, "HISS": 6.26, "r²SCAN": 4.79}, "level_above_valence_band_eV": {"HSE06": 5.14, "DD-r²SCAN": 5.9, "HISS": 5.76, "r²SCAN": 4.61}, "distance_between_the_minima_u½Å": {"HSE06": 2.06, "DD-r²SCAN": 2.03, "HISS": 2.01, "r²SCAN": 2.04}, "longest_move_of_an_atom_Å": {"HSE06": 0.2, "DD-r²SCAN": 0.2, "HISS": 0.2, "r²SCAN": 0.2}, "part_of_each_relaxation_energy_from_ions_beyond_the_cell_eV": 0.12, "states": [{"charge": -1, "net_spin_μB": 1, "structure_in_HSE06": "One Al lies 0.94 Å from a 3-fold site of B, with 3 N at 1.78 to 1.79 Å.", "relaxation_energy_eV": {"HSE06": 1.08, "DD-r²SCAN": 1.17, "HISS": 1.2, "r²SCAN": 1.04}, "phonon_energy_meV": {"HSE06": 41, "DD-r²SCAN": 44, "HISS": 45, "r²SCAN": 41}, "Huang_Rhys_factor": {"HSE06": 24.0, "DD-r²SCAN": 25.0, "HISS": 25.0, "r²SCAN": 23.0}}, {"charge": -2, "net_spin_μB": 0, "structure_in_HSE06": "One Al lies 0.98 Å from a 3-fold site of B, with 3 N at 1.83 to 1.84 Å and 1 B at 2.18 Å.", "relaxation_energy_eV": {"HSE06": 1.0, "DD-r²SCAN": 1.1, "HISS": 1.12, "r²SCAN": 0.93}, "phonon_energy_meV": {"HSE06": 47, "DD-r²SCAN": 49, "HISS": 50, "r²SCAN": 46}, "Huang_Rhys_factor": {"HSE06": 20.0, "DD-r²SCAN": 20.0, "HISS": 20.0, "r²SCAN": 18.0}}], "electron_capture": {"reaction": "Al_B(-1) + e⁻ → Al_B(-2)", "centre": "repulsive", "energy_released_eV": {"HSE06": 0.4, "DD-r²SCAN": 0.84, "HISS": 0.5, "r²SCAN": 0.17}, "barrier_on_the_curves_eV": {"DD-r²SCAN": 0.02}, "Marcus's_barrier_eV": {"HSE06": 0.1, "DD-r²SCAN": 0.02, "HISS": 0.09, "r²SCAN": 0.17}, "absorbed_light_that_frees_the_carrier_eV": {"HSE06": 1.49, "DD-r²SCAN": 2.01, "HISS": 1.7, "r²SCAN": 1.21}, "doubts_on_the_cross_section": "A point charge overstates the repulsion of so heavy or weakly screened a carrier.", "direct_multiphonon_cross_section_at_300_K_cm²": {"HSE06": 2.6e-20, "DD-r²SCAN": 5.5e-19, "HISS": 3e-20, "r²SCAN": 1.4e-21}, "its_range_among_the_hybrids_in_decades": 1.3, "in_HSE06": {"coupling_eV_per_u½Å": 0.056, "coupling_taken_at": "Al_B(-2)", "Sommerfeld_factor_at_300_K": 3.9e-05, "coefficient_at_300_K_cm³_per_s": 2.8e-13, "cross_section_cm²": {"150 K": 4.1e-22, "450 K": 2e-19}, "its_activation_energy_near_300_K_eV": 0.14}}, "hole_capture": {"reaction": "Al_B(-2) + h⁺ → Al_B(-1)", "centre": "attractive", "energy_released_eV": {"HSE06": 5.14, "DD-r²SCAN": 5.9, "HISS": 5.76, "r²SCAN": 4.61}, "barrier_rests_on_an_extended_curve_in": "HSE06 and r²SCAN", "barrier_on_the_curves_eV": {"HSE06": "over 2.5", "DD-r²SCAN": "over 2.5", "HISS": "over 2.5", "r²SCAN": "over 2.5"}, "Marcus's_barrier_eV": {"HSE06": "over 2.5", "DD-r²SCAN": "over 2.5", "HISS": "over 2.5", "r²SCAN": "over 2.5"}, "emitted_light_eV": {"HSE06": 4.06, "DD-r²SCAN": 4.73, "HISS": 4.56, "r²SCAN": 3.57}, "its_width_at_0_K_eV": {"HSE06": 0.6, "DD-r²SCAN": 0.63, "HISS": 0.64, "r²SCAN": 0.58}, "doubts_on_the_cross_section": "In HSE06 the capture releases over three times its relaxation energy, where one vibration gives far too little, and other routes usually take over. An attractive centre often captures much faster through its hydrogen-like states.", "direct_multiphonon_cross_section_at_300_K_cm²": {"HSE06": "under 1e-24", "DD-r²SCAN": "under 1e-24", "HISS": "under 1e-24", "r²SCAN": "under 1e-24"}, "in_HSE06": {"coupling_eV_per_u½Å": 0.024, "coupling_taken_at": "Al_B(-1)", "Sommerfeld_factor_at_300_K": 73.0}}, "agreement_between_methods": {"the_level_lies": {"in the gap's upper half": "HSE06, DD-r²SCAN, HISS and r²SCAN"}, "the_lower_barrier_on_the_curves_is": {"the electron's": "HSE06, DD-r²SCAN, HISS and r²SCAN"}, "the_electron's_capture_is": {"not inverted": "HSE06, DD-r²SCAN, HISS and r²SCAN"}, "the_hole's_capture_is": {"inverted": "HSE06, DD-r²SCAN, HISS and r²SCAN"}, "range_of_λ_among_the_hybrids_as_percent_of_its_mean": 11}, "atoms_in_HSE06": {"orbital_that_takes_the_carrier": "By Löwdin's projections at x = 0.5 and one k-point, which can make like atoms differ, it has 29% on B1 (mostly p), 27% on Al1 (mostly p) and 7% on N4 (mostly p), and 4% on the half of the atoms that is furthest from the defect.", "bonds_and_near_distances_that_change_most_Å_from_-1_to_-2": ["Al1–B1 2.42 → 2.18", "N6–B1 1.485 → 1.552", "B1–N4 1.500 → 1.567", "B1–N5 1.485 → 1.552", "N3–Al1 1.790 → 1.842", "N1–Al1 1.785 → 1.833", "N2–Al1 1.785 → 1.833"], "columns": "atom | place at x = 0, in Å from the defect's middle | move to x = 1, in Å | moments at x = 0 and 1, in μB | Bader charges likewise", "nearest_atoms": ["Al1 | 0.00 0.00 0.00 | -0.10 -0.06 0.01 | 0.23 0.00 | 2.37 2.34", "N1 | 0.16 1.71 0.47 | -0.02 -0.04 0.10 | 0.01 0.00 | -2.32 -2.32", "N2 | 1.57 -0.71 0.47 | -0.04 0.01 0.10 | 0.01 0.00 | -2.32 -2.32", "N3 | -1.19 -0.68 1.16 | -0.01 -0.01 0.19 | 0.05 0.00 | -2.34 -2.34", "B1 | -0.91 -0.53 -2.17 | 0.07 0.04 0.18 | 0.25 0.00 | 1.70 0.99", "N4 | 0.36 0.20 -2.51 | 0.02 0.01 -0.18 | 0.10 0.00 | -2.33 -2.27", "N5 | -2.19 0.18 -2.39 | 0.02 0.01 -0.01 | 0.06 0.00 | -2.29 -2.27", "N6 | -0.92 -2.00 -2.39 | 0.02 0.01 0.00 | 0.06 0.00 | -2.29 -2.27"]}, "curves_in_HSE06": {"columns": "x | Q in u½Å | the cell's energy in eV above its own minimum, of Al_B(-1) | of Al_B(-2). Brackets mark a point that the curve leaves out, as one charge's electrons are changing their state there or before it, and a dash one that wasn't obtained.", "points": ["-3.10 | -6.38 | 3.488 | –", "-1.57 | -3.22 | 1.145 | (2.625)", "-0.88 | -1.81 | 0.535 | (2.057)", "-0.39 | -0.81 | 0.123 | (1.461)", "0.00 | 0.00 | 0.000 | 0.884", "0.25 | 0.51 | 0.056 | 0.537", "0.50 | 1.03 | 0.230 | 0.254", "0.75 | 1.54 | 0.531 | 0.067", "1.00 | 2.06 | 0.962 | 0.000", "1.37 | 2.81 | 1.829 | 0.156", "1.71 | 3.52 | 2.900 | 0.611", "2.07 | 4.25 | 4.226 | 1.406", "2.44 | 5.02 | (5.827) | 2.604"]}, "host_crystal": {"primitive_cell_Å": ["2.5040 0.0000 0.0000", "-1.2520 2.1685 0.0000", "0.0000 0.0000 6.6610"], "supercell_matrix": [[-2, 3, -1], [-2, 3, 1], [5, 3, -1]], "nearest_image_Å": 12.8, "means_over_directions_in_r²SCAN": {"optical_permittivity": 3.82, "static_permittivity": 5.16, "mean_longitudinal_optical_phonon_meV": 189}, "masses_of_one_band_and_valley_in_HSE06": {"electron": {"density_of_states": 1.2, "harmonic_mean": 0.63}, "hole": {"density_of_states": 2.4, "harmonic_mean": 1.3}}}, "notes_on_the_results": {"notes_with_values_in_HSE06_unless_they_name_another_method": ["Al_B(-1) is never the lowest charge (a negative U), by at least 0.03 eV: 0 and -2 are equal at 5.17 eV from the valence band's edge."]}, "run_times": ["HSE06 relaxation and search for lower electronic states in our DFT code, 3 runs (168 atoms): 16 to 32 s each on one H100.", "HSE06 in our DFT code: both charges' relaxations, the points of both curves, and the searches for lower electronic states (168 atoms): 104 s on one H100.", "HSE06 relaxation of the perfect supercell, and band edges in the primitive cell, in our DFT code (168 atoms): 11 s on one H200.", "HSE06 electron–phonon couplings with the band edges in our DFT code (168 atoms): 153 s on one H100.", "DD-r²SCAN in our DFT code: both charges' relaxations, the points of both curves, and the searches for lower electronic states (168 atoms): 136 s on one H100.", "DD-r²SCAN relaxation of the perfect supercell, and band edges in the primitive cell, in our DFT code (168 atoms): 18 s on one H200.", "HISS in our DFT code: both charges' relaxations, the points of both curves, and the searches for lower electronic states (168 atoms): 153 s on one H100.", "HISS relaxation of the perfect supercell, and band edges in the primitive cell, in our DFT code (168 atoms): 29 s on one H100.", "r²SCAN in our DFT code: both charges' relaxations, the points of both curves, and the searches for lower electronic states (168 atoms): 418 s on 32 vCPUs (AMD EPYC 9755).", "r²SCAN relaxation of the perfect supercell, and band edges in the primitive cell, in our DFT code (168 atoms): 11 s on 32 vCPUs (AMD EPYC)."]}